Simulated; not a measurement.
{"formula": "GeSb2Se4", "space_group": "R-3m", "property": "lattice thermal conductivity", "of": {"temperature_K": 300}, "method": {"name": "harmonic phonons by finite displacements in r²SCAN+rVV10", "program": "Our DFT code for the forces and phonopy 4.13 for the interpolation, with our own scripts for the force constants and sums", "known_error": "In our tests of r²SCAN, 11 of 136 crystals with a measured structure had an imaginary mode, and in 7 crystals whose lowest mode was at 20i to 73i cm⁻¹, VASP's lay within 9 cm⁻¹ of it."}, "notes": ["Wavevectors q are in the reciprocal axes of the conventional cell.", "The values leave out spin–orbit coupling."], "caution": "Some of these results are doubtful; see the notes after them.", "values": {"conductivity_W_per_m_K": null}, "structure": {"cell": {"a": 4.009, "c": 38.682}, "sites": [["Ge", "3a", 0, 0, 0], ["Sb", "6c", 0, 0, 0.4236], ["Se", "6c", 0, 0, 0.1302], ["Se", "6c", 0, 0, 0.2923]], "relaxed_in": "r²SCAN+rVV10", "starting_structure": "a calculated one from the Open Quantum Materials Database"}, "ground_state": {"method": "r²SCAN+rVV10", "program": "our DFT code", "energy_above_hull_meV_per_atom": 30, "magnetic_order": "none"}, "notes_on_the_results": {"notes": ["No conductivity was calculated, since the Boltzmann equation needs every phonon to be real.", "There are imaginary modes at 3 of the 4 wavevectors that were calculated. The lowest calculated mode is 31i cm⁻¹ at q = (0, 1/2, 1). It has 49% of its kinetic energy on Ge, 37% on Sb and 14% on Se. Ge moves furthest. So the crystal would distort at 0 K, unless zero-point motion prevents it. Heat can make such a structure stable, which harmonic phonons can't show.", "The remaining notes are on the crystal's structure and ground state.", "In r²SCAN+rVV10, a gap as narrow as this crystal's is often half the real one, or less."]}, "run_times": {"this_property": ["Our DFT code, r²SCAN+rVV10 single point (7 atoms, 392 k-points): 20 s on 4 vCPUs (AMD EPYC).", "Our DFT code, r²SCAN+rVV10 single point, 28 runs: from 19 s (7 atoms, 392 k-points) to 55 s (14 atoms, 196 k-points) on 16 vCPUs (AMD EPYC), summing to 18 min.", "phonopy, phonon spectrum and thermal properties from given force constants (7 atoms): 2 s on 4 vCPUs (AMD EPYC).", "phonopy, phonon density of states from given force constants (7 atoms): 2 s on 4 vCPUs (AMD EPYC).", "Together these used 4.8 vCPU-hours."]}}